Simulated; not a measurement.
{"formula": "C10H24Mn2O14", "space_group": "P-1", "property": "relaxed structure and formation energy", "method": {"name": "r²SCAN+rVV10", "program": "dft", "known_error": "On molecular and organic crystals with hydrogen in our tests, none with a Hubbard U, it put 14 formation energies 0.1 eV per atom below their measured enthalpies, and made volumes 5% too small, on average. Its competing phases and elements may have used one too. Put on one zero, their energies agreed within 0.13 meV per atom in nine of ten, but about one magnetic run in fifty ended in another state."}, "notes": ["The hull is built from a list of measured and predicted phases of these elements, in the same method. Most of those were relaxed by a learned potential and then loosely by DFT, which in a few left the potential's cell as it was.", "In our tests the cohesive energies of 22 transition metals missed by 0.4 eV per atom on average, and a compound carries its elements' errors in proportion.", "The formation energy leaves out zero-point energy, which matters with so much hydrogen.", "An organic compound can lie far above the hull and still keep, since its bonds change only over high barriers.", "The groups are judged by their atoms' distances, and leave out bonds to metals.", "A label such as H1 counts that element's sites, in the structure's order.", "The formation energy is relative to antiferromagnetic δ-Mn (lower in r²SCAN+rVV10 than its usual form), H₂ molecules, graphite and O₂ molecules.", "Our list of phases has no other structure of this formula, so none was compared.", "Without a U, the gap in r²SCAN+rVV10 of a compound with moments on an open d shell can be several times too narrow.", "r²SCAN+rVV10 can choose the wrong magnetic order, or give one to a crystal that really has none."], "structure": {"cell": {"a": 7.569, "b": 7.818, "c": 7.77, "alpha": 85.07, "beta": 81.72, "gamma": 70.67}, "sites": [["Mn", "2i", 0.2207, 0.1571, 0.1176], ["H", "2i", 0.0157, 0.3519, 0.8566], ["H", "2i", 0.0624, 0.8149, 0.089], ["H", "2i", 0.1898, 0.0932, 0.7359], ["H", "2i", 0.1937, 0.9201, 0.6477], ["H", "2i", 0.2048, 0.4515, 0.4888], ["H", "2i", 0.3001, 0.3737, 0.6835], ["H", "2i", 0.3165, 0.0908, 0.4469], ["H", "2i", 0.3031, 0.5795, 0.9399], ["H", "2i", 0.3434, 0.5208, 0.1542], ["H", "2i", 0.3663, 0.6836, 0.4412], ["H", "2i", 0.4435, 0.6331, 0.6465], ["H", "2i", 0.5081, 0.0779, 0.3279], ["C", "2i", 0.0787, 0.6237, 0.698], ["C", "2i", 0.2511, 0.4956, 0.5998], ["C", "2i", 0.405, 0.5677, 0.0303], ["C", "2i", 0.4101, 0.756, 0.0552], ["C", "2i", 0.411, 0.5725, 0.5382], ["O", "2i", 0.0405, 0.44, 0.2106], ["O", "2i", 0.0491, 0.7928, 0.6915], ["O", "2i", 0.0525, 0.2221, 0.9003], ["O", "2i", 0.2509, 0.88, 0.0826], ["O", "2i", 0.2629, 0.0074, 0.6456], ["O", "2i", 0.3694, 0.1289, 0.3319], ["O", "2i", 0.4356, 0.2166, 0.9473]], "relaxed_in": "r²SCAN+rVV10", "before_relaxation": {"source": "a measured one from the Crystallography Open Database", "space_group": "P-1", "cell": {"a": 7.62, "b": 7.926, "c": 8.066, "alpha": 85.4, "beta": 81.43, "gamma": 70.02}, "sites": [["Mn", "2i", 0.217, 0.1559, 0.1183], ["H", "2i", 0.025, 0.331, 0.867], ["H", "2i", 0.038, 0.812, 0.088], ["H", "2i", 0.202, 0.085, 0.723], ["H", "2i", 0.21, 0.931, 0.649], ["H", "2i", 0.2157, 0.4535, 0.5087], ["H", "2i", 0.3068, 0.388, 0.6785], ["H", "2i", 0.315, 0.095, 0.427], ["H", "2i", 0.3181, 0.576, 0.9466], ["H", "2i", 0.3531, 0.5261, 0.1375], ["H", "2i", 0.3652, 0.6693, 0.4562], ["H", "2i", 0.4425, 0.6243, 0.6343], ["H", "2i", 0.483, 0.07, 0.324], ["C", "2i", 0.0821, 0.6227, 0.7027], ["C", "2i", 0.2548, 0.4947, 0.6054], ["C", "2i", 0.405, 0.5687, 0.0288], ["C", "2i", 0.4097, 0.7564, 0.0494], ["C", "2i", 0.4109, 0.5718, 0.5402], ["O", "2i", 0.037, 0.4392, 0.2109], ["O", "2i", 0.054, 0.7899, 0.7006], ["O", "2i", 0.0556, 0.2223, 0.9036], ["O", "2i", 0.2508, 0.8797, 0.0811], ["O", "2i", 0.2632, 0.0089, 0.6438], ["O", "2i", 0.3642, 0.1166, 0.3292], ["O", "2i", 0.4356, 0.2182, 0.9613]]}}, "values": {"formation_energy_eV_per_atom": -0.867, "energy_above_hull_meV_per_atom": 67, "cohesive_energy_eV_per_atom": 4.47, "band_gap_eV": 3.31, "gap_is_direct": true, "least_direct_gap_eV": 3.31, "density_g_per_cm3": 1.85, "volume_Å3_per_atom": 8.58, "magnetic_order": "antiferromagnetic", "kind_of_order_is_decided_in_this_method": true, "net_moment_μB_per_formula_unit": 0.0, "covalent_groups_of_non_metals_per_formula_unit": {"H2O": 6, "C6H8O4": 1, "C4H4O4": 1}, "dimensions_of_bonding": 2, "is_polar": false, "nearest_neighbours_Å": {"H–O": 0.99, "H–C": 1.09, "C–O": 1.25, "Mn–O": 2.09}, "neighbours": {"Mn": "6 O at 2.09 to 2.30 Å [MnO₆ octahedron, angles 57 to 107°]", "H1, H2, H3, H4, H7 and H12": "1 O at 0.99 to 1.00 Å, facing 1 O at 1.60 to 1.70 Å (O–H···O 167 to 179°)", "H5, H6, H8, H9, H10 and H11": "1 C at 1.09 to 1.10 Å", "C1 and C4": "2 O at 1.25 to 1.27 Å (119 to 123° apart) and 1 C at 1.51 Å", "C2, C3 and C5": "2 H at 1.09 to 1.10 Å (105 to 106° apart) and 2 C at 1.51 to 1.53 Å (C–C–C 112 to 115°)", "O1, O2, O4 and O7": "1 C at 1.25 to 1.27 Å and 1 Mn at 2.09 to 2.30 Å (C–O–Mn 92 to 142°)", "O3 and O6": "2 H at 0.99 to 1.00 Å (106 to 107° apart) and 1 Mn at 2.10 to 2.19 Å", "O5": "2 H at 0.99 Å (104° apart)"}, "lowest_mixture_of_other_formulas": [{"formula": "H2O", "space_group": "R-3", "share_of_atoms": 0.6, "formation_energy_eV_per_atom": -1.067, "structure_is_from": "the Materials Project"}, {"formula": "C", "share_of_atoms": 0.19}, {"formula": "MnO(OH)", "space_group": "P2_1/c", "share_of_atoms": 0.16, "formation_energy_eV_per_atom": -1.754, "structure_is_from": "the Materials Project"}, {"formula": "CH4", "space_group": "I-43m", "share_of_atoms": 0.05, "formation_energy_eV_per_atom": -0.258, "structure_is_from": "the Materials Project"}], "energy_above_that_mixture_meV_per_atom": 67}, "measured": ["Measured at 120 K: a = 7.620 Å, b = 7.926 Å, c = 8.066 Å, α = 85.40°, β = 81.43° and γ = 70.02° (Saines et al., CrystEngComm, 2012; COD 7207518). The relaxed volume is 5.2% smaller. In the measured cell, the relaxed fractional coordinates put every atom but H within 0.13 Å of its measured place, and every H within 0.23 Å. A measured place of H is often rough, above all where it was found with X-rays, which hardly see H and put it too near the atom that it is bonded to."], "notes_on_the_results": {"notes": ["DFT reaches this structure both by itself and after a learned potential has taken the relaxation's first steps. No distortion of lower symmetry was looked for, except any that an order of spins or orbitals brings, so the crystal may be unstable against one.", "Its volume ends 5% smaller than in the measured structure from which it began. The calculation leaves out thermal and zero-point expansion.", "The strongest bonds, judged by their lengths, form layers and separate H₂O groups, and the shortest contact between those is H–O at 1.60 Å. That joins two of one kind of part, and not parts of different kinds. Between atoms other than H it is O–O at 2.60 Å.", "The band gap is direct, at the zone-boundary point k = (0.5, 0, 0.5). The valence bands are as high at the zone-boundary point k = (0, 0, 0.5), to within 0.01 eV. Here k is in the reciprocal axes of the conventional cell."]}, "run_times": {"relaxation_and_ground_state": ["The learned potential PET-OMat, first guess at the structure, which DFT may not use (50 atoms): 19 s on 4 vCPUs (Intel Xeon).", "r²SCAN+rVV10 single point, 23 runs (spin-polarised): from 8 s (50 atoms, 3×3×3 k-mesh, light settings) to 18 s (100 atoms, 12 k-points, light settings) on 16 vCPUs (AMD EPYC), summing to 5.3 min.", "r²SCAN+rVV10 relaxation, 4 runs (50 atoms, spin-polarised): from 28 s (3×3×3 k-mesh, 8 steps) to 85 s (120 k-points, 2 steps) on 16 vCPUs (AMD EPYC), summing to 3.2 min.", "r²SCAN+rVV10 single point with band energies, 3 runs (50 atoms, 120 k-points, spin-polarised): from 80 s (bands at 30 k-points) to 2.2 min (bands at 121 k-points) on 16 vCPUs (AMD EPYC), summing to 5.5 min.", "Together these used 3.7 vCPU-hours."]}}